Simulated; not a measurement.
{"material": "amorphous As₃₈Ge₂₆Se₃₆", "nominal_atomic_percent": {"As": 38.0, "Ge": 26.0, "Se": 36.0}, "how_its_cells_were_made": "A learned potential (a NEP) cooled 6 melts of about 100 atoms (starting temperature 1200 K) at 0.7 K/ps, under 0.3 GPa, and another, PET-MAD, annealed them. VASP, in r²SCAN+rVV10 without spin, then relaxed each glass's atoms and volume at 0 K. The melts were cooled under a load, which was chosen to bring six trial glasses near their measured densities. So fast a quench leaves more disorder than a real glass has, and the composition may really crystallise or unmix.", "cell": "Number 2 of 6. One cell's values scatter about the glass's.", "atoms_in_the_cell": {"As": 38, "Ge": 26, "Se": 36}, "structure": {"method": "A learned potential's quench, last relaxed in r²SCAN+rVV10 by our DFT code.", "cubic_cell_side_angstrom": 13.928, "positions_angstrom": {"As": [[1.46, 4.48, 8.33], [12.12, 8.35, 9.32], [13.4, 12.96, 12.43], [11.97, 8.93, 5.39], [11.73, 1.75, 11.51], [11.05, 11.17, 5.75], [2.27, 2.3, 4.86], [12.68, 4.01, 1.13], [4.24, 12.14, 4.61], [10.0, 8.98, 8.11], [4.11, 13.93, 8.07], [10.26, 3.45, 0.62], [2.0, 10.5, 1.06], [5.21, 9.33, 12.32], [9.53, 13.0, 2.48], [12.42, 1.97, 9.15], [6.5, 13.14, 4.68], [9.83, 10.63, 12.64], [3.68, 9.53, 4.7], [6.93, 3.01, 10.58], [8.29, 8.43, 9.82], [10.35, 2.78, 8.03], [12.26, 10.72, 10.15], [12.69, 0.9, 5.27], [13.29, 4.26, 9.63], [10.17, 11.35, 8.94], [13.61, 9.17, 3.57], [13.01, 5.26, 12.85], [11.84, 12.47, 2.02], [11.83, 6.02, 2.43], [3.34, 12.46, 0.4], [2.7, 4.25, 11.41], [9.85, 0.21, 11.13], [0.38, 3.42, 11.74], [1.79, 6.7, 9.43], [10.33, 1.07, 6.21], [3.34, 2.62, 9.6], [8.4, 10.76, 10.59]], "Ge": [[10.76, 5.11, 4.54], [6.13, 0.53, 6.81], [6.6, 12.88, 10.49], [11.83, 10.0, 2.06], [4.27, 6.89, 9.69], [10.11, 2.72, 4.42], [8.67, 12.22, 0.28], [3.34, 2.89, 13.39], [9.35, 11.07, 4.02], [3.47, 13.53, 2.65], [10.94, 4.01, 12.23], [0.38, 5.18, 6.21], [4.17, 7.13, 2.76], [1.67, 8.18, 7.37], [13.38, 9.27, 7.4], [3.66, 3.2, 3.04], [0.23, 10.7, 13.27], [5.33, 11.82, 12.76], [2.24, 0.52, 13.24], [2.92, 9.05, 13.14], [12.56, 12.49, 4.4], [4.86, 6.04, 13.53], [10.07, 7.59, 11.43], [7.52, 4.99, 2.94], [8.68, 1.62, 9.46], [5.47, 3.7, 8.66]], "Se": [[5.06, 1.33, 2.37], [5.74, 6.0, 11.33], [2.55, 6.71, 13.63], [6.52, 11.53, 0.94], [12.01, 5.62, 6.61], [5.48, 5.96, 7.86], [0.45, 3.8, 4.31], [8.66, 6.13, 4.86], [6.0, 7.43, 1.08], [2.81, 13.15, 6.22], [6.21, 2.87, 6.51], [9.67, 9.12, 2.66], [9.34, 5.21, 10.97], [3.57, 9.6, 7.11], [8.01, 2.54, 3.43], [4.89, 4.98, 4.01], [4.91, 11.9, 9.0], [5.7, 8.45, 4.28], [9.75, 5.77, 1.21], [0.11, 0.47, 0.38], [1.32, 9.62, 11.45], [1.76, 6.9, 5.38], [5.18, 1.31, 10.85], [7.91, 13.65, 8.19], [0.67, 11.26, 4.21], [8.81, 8.63, 13.37], [2.06, 3.72, 1.31], [7.5, 11.18, 5.58], [13.66, 11.49, 8.29], [1.49, 13.5, 11.17], [8.59, 0.5, 13.16], [4.4, 9.25, 10.04], [1.41, 0.61, 3.35], [11.85, 1.67, 3.14], [12.51, 9.07, 13.88], [5.49, 3.75, 0.14]]}}, "density": {"method": "The volume that VASP's r²SCAN+rVV10 gave after the learned potential's quench.", "known_error": "It was about 4% under the measured density in 32 chalcogenide glasses and films.", "g_per_cm3": 4.66}, "thermal_conductivity": {"method": "Calculated by the harmonic theory of Allen and Feldman, in r²SCAN+rVV10 without spin, by our plane-wave PAW DFT code. That relaxed the cell's atoms again at its volume, to 0.003 eV/Å, and found its force constants by perturbation theory, at 300 eV and Γ. They were interpolated to 4×4×4 wavevectors, with the long-ranged forces of the Born charges. A mode's diffusivity sums its couplings to the others by the heat flux, and we gave that sum's delta function a Gaussian's standard deviation of 0.44 meV, which is four spacings of the lower half of the modes. The modes have Bose–Einstein statistics, and the structure is frozen at every temperature. Anharmonicity, the long free paths of sound waves, any electrons' heat and a film's interfaces are left out.", "known_error": "It usually reads low, and it failed its check on changes. For about 35 chalcogenide glasses and films at room temperature, it gave a median of about 0.75 of the measured value, and 0.6 to 1.15 for eight in ten. Most bulk selenides read about 0.7, as did Ge₂Sb₂Te₅, the best-measured film, while one laboratory's films and two Te-rich glasses mostly read high. It followed the changes among bulk Ge–Ga–Se glasses, but among like tellurides it did worse than assuming none. Other temperatures are unchecked, and many such glasses soften or crystallise below 600 K.", "at_300_k_w_per_m_k": 0.182, "along_x_y_and_z_at_300_k_w_per_m_k": [0.167, 0.191, 0.187], "by_temperature_w_per_m_k": {"100 K": 0.161, "150 K": 0.173, "200 K": 0.178, "250 K": 0.18, "300 K": 0.182, "400 K": 0.183, "500 K": 0.184, "600 K": 0.185}}, "dielectric_response": {"method": "Perturbation theory in r²SCAN+rVV10 by our DFT code, on one shifted k-point, with the ions' part from the harmonic modes at Γ. One soft mode can dominate that part in a cell.", "known_error": "These weren't checked against measurements, and defect levels in a quenched cell's gap can inflate them. In 99 chalcogenide cells the electronic constant was a median 6% above that of a method in VASP, and the static one 9%. In this cell, the program warned that the k-points may be too few for this response.", "electronic_dielectric_constant": 11.4, "static_dielectric_constant": 15.8, "mean_born_charges_e": {"As": 0.13, "Ge": 2.06, "Se": -1.62}}, "run_times": ["r²SCAN+rVV10 relaxation, perturbation theory with a field and Allen–Feldman sums in our DFT code (100 atoms): 1,055 s on 16 vCPUs (AMD EPYC)."]}